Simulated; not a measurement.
{"formula": "MgZnSeS", "space_group": "R3m", "property": "effective masses", "method": {"name": "r²SCAN without spin–orbit coupling or phonons, as the bare bands' conductivity masses, averaged over each edge's carriers at 300 K", "program": "The DFT code and BoltzTraP2 26.3.1", "known_error": "In our tests against HSE06 with spin–orbit coupling, r²SCAN's mean masses were 8% off for the electrons of 12 semiconductors and 13% off for the holes of nine, which were mostly too light."}, "notes": ["A carrier's mass is the harmonic mean over directions.", "The distance to the next band is the least at one k-point, among the states within 0.1 eV of the edge.", "Spin–orbit coupling splits a degenerate valence top, and can make the holes' density-of-states mass lighter.", "The remaining notes are on the crystal's structure and ground state.", "The gap in r²SCAN is typically 20 to 30% too narrow, by our tests."], "structure": {"cell": {"a": 4.01, "c": 19.619}, "sites": [["Mg", "3a", 0, 0, 0], ["Zn", "3a", 0, 0, 0.4922], ["Se", "3a", 0, 0, 0.8683], ["S", "3a", 0, 0, 0.373]], "relaxed_in": "r²SCAN", "starting_structure": "a calculated one from the Alexandria database"}, "values": {"electron_mass_mₑ": 0.19, "electron_masses_by_direction_mₑ": {"in the ab plane": 0.17, "along c": 0.24}, "electron_density_of_states_mass_mₑ": 0.18, "effective_density_of_conduction_states_at_300_K_per_cm3": 2e+18, "conduction_bottom_at": "Γ", "distance_to_the_next_conduction_band_eV": 1.58, "hole_mass_mₑ": 0.78, "hole_masses_by_direction_mₑ": {"in the ab plane": 0.54, "along c": 7.1}, "hole_density_of_states_mass_mₑ": 2.1, "effective_density_of_valence_states_at_300_K_per_cm3": 7.4e+19, "valence_top_at": "Γ", "distance_to_the_next_valence_band_eV": 0.0}, "ground_state": {"method": "r²SCAN", "program": "dft", "energy_above_hull_meV_per_atom": 26, "magnetic_order": "none"}, "notes_on_the_results": {"notes": ["Two bands meet at the valence top."]}, "run_times": {"this_property": ["r²SCAN single point with band energies, 6 runs (4 atoms, 108 k-points): from 3 s (bands at 58 k-points) to 10 s (bands at 320 k-points) on 4 vCPUs (AMD EPYC), summing to 40 s.", "BoltzTraP2, band interpolation and Boltzmann transport (4 atoms, 4 bands, 597 irreducible k-points): 33 s on 4 vCPUs (AMD EPYC).", "Together these used 4.9 vCPU-minutes."]}}